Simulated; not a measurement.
{"property": "capture of carriers at a defect's level", "host": "wurtzite GaN", "formula": "GaN", "space_group": "P6_3mc", "defect": "an interstitial Pt", "symbol": "Pt_i", "level": "(+1/0)", "series": ["Capture at the levels of Pt_i in wurtzite GaN", "Capture at the (+1/0) level of Pt_i in wurtzite GaN, alone and with a neighbouring defect", "Capture at the (+1/0) level of interstitials in wurtzite GaN", "Capture at the (+1/0) level of interstitial Pt, in several hosts"], "method": "Every value is calculated by DFT, and not measured, in our plane-wave PAW DFT code. Each is under its method's name: the screened hybrid HSE06; DD-r²SCAN, which is r²SCAN with a share of 1/ε∞ = 0.184 of unscreened exact exchange; the middle-range hybrid HISS; or plain r²SCAN, whose gap is too narrow. The cell has 156 sites, on r²SCAN's lattice, with one mean-value k-point and smooth cutoffs centred on 480 eV (HSE06 and HISS) and 570 eV (DD-r²SCAN and r²SCAN). Each charge's start came from a search of many sites, shapes and spins in r²SCAN and HSE06. HSE06 relaxed those starts. To find two states that a downhill path joins, one charge's structure is then given the other charge and relaxed. Each method relaxed both states at those spins, and followed each along the line through the minima, with closed shells kept unpolarised. Lower electronic states were searched for at both minima's structures, and not at the other points. The points take a looser SCF tolerance than the default, which moved a test's energy by under 0.2 meV. Where the carrier leaves its orbital on the defect, the difference of the two curves is extended as a straight line. Levels have Kumagai and Oba's correction (Phys. Rev. B 89, 195205), and count from that method's own band edges. The ions beyond the cell are added, as a second vibration that a point charge displaces, to the relaxation energies, Huang–Rhys factors, light, barriers and cross-sections. Cross-sections follow Alkauskas, Yan and Van de Walle (Phys. Rev. B 90, 075202), on each method's anharmonic curves. All take HSE06's electron–phonon coupling with the bands within 26 meV of the edge, uncorrected for the cell's charge, and a point charge's Sommerfeld factor at HSE06's harmonic mean mass. That analysis is by our own code. There is no spin–orbit coupling, dispersion term, vibrational entropy or narrowing of the gap by vibrations.", "lab_check": {"result": "This kind missed most of the marks that were set before it was compared with measurements. Only its levels passed. The figures are HSE06's, mostly for Si, Ge and GaN, and no gate oxide or silicon nitride was checked.", "levels": "Passed in HSE06 and DD-r²SCAN, and missed in the other two. 55 of 57 were found, and missed by 0.13 eV on average (10% of the gap), and by up to 0.67. DD-r²SCAN's missed by 0.13, HISS's by 0.18 and r²SCAN's by 0.28. Differences within a host missed by 0.14 eV, which is 90% of their mean size, though those over 0.2 eV had the right sign in 93% of pairs. The only three in oxides (Ga₂O₃ and ZnO) were all about 0.4 eV too shallow (34 to 71% of their depth). HSE06's gaps of GaN and AlN are 8% too narrow, and the other hybrids' 5 to 16% too wide. Oxides' gaps may be further off.", "relaxation_energies": "Missed. 20 were too large by 0.17 eV on average (53% of the measured mean), as an offset and not a factor, and the other hybrids' were larger still. In GaN about 0.07 eV of that comes from how the measured ones are defined. Changes within a host were good to 28%, and those over 0.1 eV had the right sign in 96% of pairs. Ten phonon energies were 37% too low, largely as they leave out the ions beyond the cell.", "light": "Missed. All 16 energies were too low, by 0.45 eV on average (17%; DD-r²SCAN's missed by 12% and HISS's by 11%) and by up to 1.3 in ZnO, though changes over 0.2 eV within a host all had the right sign. Ten widths in GaN were within 11% on average, but their order was unreliable.", "cross_sections": "Missed badly. 30 of 44 got a value. The 16 that release under three times their relaxation energy were off by a median factor of 10, and by up to 10⁵. The other 14 were off by a median factor of about 6,000, and by up to 10¹⁰ or more, nearly all too low, as were all 7 at attractive centres.", "barriers": "Missed. The cross-sections' own had a value for only 11, which missed by 0.02 eV on average, or as much as their size. Of the 16 classical barriers on the curves, 8 were under 0.1 eV, and the rest were 0.12 to 2.3 eV. So a high barrier or a small cross-section here doesn't show that the real capture is slow."}, "known_error": "A random sample, of 69 levels of 25 defects, was repeated in HSE06 in a cell about twice as large, at one k-point. In gaps over 2 eV the levels moved by 0.3% of the gap on average, the relaxation energies by 1.5% of their mean and the barriers by 5% of theirs. In narrower gaps those were 1.3%, 7% and 27%, the last mostly in a few cases. Cross-sections typically moved under twofold, but at worst by over 10⁵ (in Ge). By the later, fuller set of those repeats, about one in nine distances between the minima, and one in seven Huang–Rhys factors, moved by 10% or more. Searching 26 crossings in all coordinates changed their barriers by about 20% of their mean, and lowered 5 by over 0.1 eV. In a small cell, VASP's HSE06 repeated 172 sums of the two relaxation energies to 0.3% of their mean in the wider gaps, and to 0.5% in the narrower. In one more it ended in another electronic state, and was 55% higher. A barrier that rests on an extended curve is rough. Searching 47 defects again, with three times the random moves, found a state that was over 0.1 eV lower at 5 of their 154 stable charges (3%), all in oxides.", "definitions": "Q is the mass-weighted distance along the straight line from the higher charge's minimum (x = 0) to the lower's (x = 1). A charge's relaxation energy is its energy at the other's structure above its own minimum. Its phonon energy is from the cell's curvature along Q about that minimum, and its Huang–Rhys factor counts the phonons in its relaxation. A barrier on the curves is the least classical energy at which the two states meet, with the carrier at its band's edge. Tunnelling or a crossing off the line can make a real activation energy far lower, and a repulsive centre's field adds to it. Marcus's is (released − λ)²/4λ, for the mean relaxation energy λ, where the two are within twofold. A capture is inverted if it releases more than the final charge's relaxation energy. Light's energies are vertical ones, between the level and that band's edge. They're given where they lie in the gap and both charges keep the carrier on the defect, and don't show that it glows. A width is at half height, for a Gaussian. It takes one vibration along the line for all those in the cell, and so is narrower than they would give wherever soft and stiff ones both take part. A cross-section is for direct capture by many phonons alone, into one final structure, and is the coefficient over √(3kT/m), with the density-of-states mass. It leaves out capture through excited or hydrogen-like states, other vibrations, Auger capture and light, so a real one can be far larger. The carrier is taken to be in its band, though many oxides trap holes by themselves. A host's atom between the sites, with an empty site beside it, has sometimes just swung aside by about 1 Å, with its bonds whole. A small v is a vacancy.", "band_gap_eV": {"HSE06": 3.21, "DD-r²SCAN": 3.69, "HISS": 4.06, "r²SCAN": 2.36}, "level_above_valence_band_eV": {"HSE06": 1.16, "DD-r²SCAN": 1.39, "HISS": 1.52, "r²SCAN": 0.71}, "distance_between_the_minima_u½Å": {"HSE06": 2.42, "DD-r²SCAN": 3.2, "HISS": 3.47, "r²SCAN": 1.46}, "longest_move_of_an_atom_Å": {"HSE06": 0.17, "DD-r²SCAN": 0.2, "HISS": 0.2, "r²SCAN": 0.11}, "part_of_each_relaxation_energy_from_ions_beyond_the_cell_eV": 0.14, "states": [{"charge": 1, "net_spin_μB": 1, "structure_in_HSE06": "One Pt lies between the sites, with 3 N at 1.93 to 2.44 Å and 5 Ga at 2.23 to 2.70 Å. Of the host's other atoms, these have drawn apart: Ga–N from 1.95 to 2.74 Å and Ga–N from 1.95 to 2.90 Å.", "relaxation_energy_eV": {"HSE06": 0.57, "DD-r²SCAN": 0.59, "HISS": 0.65, "r²SCAN": 0.5}, "phonon_energy_meV": {"HSE06": 24, "DD-r²SCAN": 18, "HISS": 18, "r²SCAN": 37}, "Huang_Rhys_factor": {"HSE06": 19.0, "DD-r²SCAN": 26.0, "HISS": 30.0, "r²SCAN": 11.0}}, {"charge": 0, "net_spin_μB": 0, "structure_in_HSE06": "One Pt lies between the sites, with 3 N at 2.03 to 2.49 Å and 5 Ga at 2.19 to 2.60 Å. Of the host's other atoms, these have drawn apart: Ga–N from 1.95 to 2.95 Å and Ga–N from 1.95 to 2.93 Å.", "relaxation_energy_eV": {"HSE06": 0.68, "DD-r²SCAN": 0.82, "HISS": 0.94, "r²SCAN": 0.53}, "phonon_energy_meV": {"HSE06": 30, "DD-r²SCAN": 26, "HISS": 27, "r²SCAN": 40}, "Huang_Rhys_factor": {"HSE06": 20.0, "DD-r²SCAN": 27.0, "HISS": 31.0, "r²SCAN": 11.0}}], "electron_capture": {"reaction": "Pt_i(+1) + e⁻ → Pt_i(0)", "centre": "attractive", "energy_released_eV": {"HSE06": 2.06, "DD-r²SCAN": 2.3, "HISS": 2.54, "r²SCAN": 1.66}, "Marcus's_barrier_eV": {"HSE06": 0.82, "DD-r²SCAN": 0.91, "HISS": 0.96, "r²SCAN": 0.63}, "emitted_light_eV": {"HSE06": 1.38, "DD-r²SCAN": 1.49, "HISS": 1.6, "r²SCAN": 1.13}, "its_width_at_0_K_eV": {"HSE06": 0.4, "DD-r²SCAN": 0.4, "HISS": 0.42, "r²SCAN": 0.39}, "absorbed_light_that_frees_the_carrier_eV": {"HSE06": 2.63, "DD-r²SCAN": 2.89, "HISS": 3.19, "r²SCAN": 2.16}, "doubts_on_the_cross_section": "In HSE06 the capture releases over three times its relaxation energy, where one vibration gives far too little, and other routes usually take over. With the coupling at Pt_i(+1) instead, HSE06 gives 5.1e-21 cm². An attractive centre often captures much faster through its hydrogen-like states.", "direct_multiphonon_cross_section_at_300_K_cm²": {"HSE06": 3.1e-23, "DD-r²SCAN": 4.3e-23, "HISS": 1.5e-23, "r²SCAN": 1.4e-22}, "its_range_among_the_hybrids_in_decades": 0.5, "in_HSE06": {"coupling_eV_per_u½Å": 0.0008, "coupling_taken_at": "Pt_i(0)", "Sommerfeld_factor_at_300_K": 7.4, "coefficient_at_300_K_cm³_per_s": 8.1e-16, "cross_section_cm²": {"150 K": 2.3e-24, "450 K": 3.4e-22}, "its_activation_energy_near_300_K_eV": 0.14}}, "hole_capture": {"reaction": "Pt_i(0) + h⁺ → Pt_i(+1)", "centre": "neutral", "energy_released_eV": {"HSE06": 1.16, "DD-r²SCAN": 1.39, "HISS": 1.52, "r²SCAN": 0.71}, "barrier_rests_on_an_extended_curve_in": "DD-r²SCAN, HISS and r²SCAN", "barrier_on_the_curves_eV": {"r²SCAN": 0.02}, "Marcus's_barrier_eV": {"HSE06": 0.11, "DD-r²SCAN": 0.17, "HISS": 0.17, "r²SCAN": 0.02}, "emitted_light_eV": {"HSE06": 0.59, "DD-r²SCAN": 0.8, "HISS": 0.87, "r²SCAN": 0.21}, "its_width_at_0_K_eV": {"HSE06": 0.35, "DD-r²SCAN": 0.33, "HISS": 0.34}, "absorbed_light_that_frees_the_carrier_eV": {"HSE06": 1.84, "DD-r²SCAN": 2.2, "HISS": 2.46, "r²SCAN": 1.24}, "direct_multiphonon_cross_section_at_300_K_cm²": {"HSE06": 8.6e-18, "DD-r²SCAN": 3.1e-19, "HISS": 1.1e-19, "r²SCAN": 1.4e-16}, "its_range_among_the_hybrids_in_decades": 1.9, "in_HSE06": {"coupling_eV_per_u½Å": 0.0053, "coupling_taken_at": "Pt_i(+1)", "Sommerfeld_factor_at_300_K": 1.0, "coefficient_at_300_K_cm³_per_s": 8.6e-11, "cross_section_cm²": {"150 K": 6.1e-18, "450 K": 1.4e-17}, "its_activation_energy_near_300_K_eV": 0.02}}, "agreement_between_methods": {"the_level_lies": {"in the gap's lower half": "HSE06, DD-r²SCAN, HISS and r²SCAN"}, "the_lower_barrier_on_the_curves_is": {"the hole's": "HSE06 and r²SCAN", "neither, within 0.05 eV or both too high": "DD-r²SCAN and HISS"}, "the_electron's_capture_is": {"inverted": "HSE06, DD-r²SCAN, HISS and r²SCAN"}, "the_hole's_capture_is": {"inverted": "HSE06, DD-r²SCAN, HISS and r²SCAN"}, "range_of_λ_among_the_hybrids_as_percent_of_its_mean": 24}, "atoms_in_HSE06": {"orbital_that_takes_the_carrier": "By Löwdin's projections at x = 0.5 and one k-point, which can make like atoms differ, it has 32% on Pt1 (mostly d), 28% on N1 (mostly p) and 17% on N2 (mostly p), and 2% on the half of the atoms that is furthest from the defect.", "bonds_and_near_distances_that_change_most_Å_from_+1_to_0": ["N1–Ga2 2.168 → 1.962", "N1–Pt1 1.933 → 2.036", "Ga4–Pt1 2.695 → 2.602", "N3–Pt1 2.439 → 2.493", "Ga3–N2 2.011 → 1.959", "Ga2–Pt1 2.413 → 2.460"], "columns": "atom | place at x = 0, in Å from the defect's middle | move to x = 1, in Å | moments at x = 0 and 1, in μB | Bader charges likewise", "nearest_atoms": ["Pt1 | 0.00 0.00 0.00 | 0.00 -0.11 -0.01 | 0.34 0.00 | -0.06 -0.28", "N1 | -1.21 1.50 -0.14 | 0.07 0.07 0.04 | 0.36 0.00 | -1.33 -1.54", "N2 | 0.76 -1.85 -0.07 | 0.14 -0.08 -0.03 | 0.13 0.00 | -1.49 -1.54", "Ga1 | -1.62 -1.10 1.07 | -0.05 0.04 0.00 | 0.00 0.00 | 1.46 1.43", "Ga2 | 0.63 2.19 0.80 | -0.09 -0.03 -0.06 | 0.01 0.00 | 1.64 1.67", "N3 | 2.17 1.11 0.03 | -0.01 0.02 -0.01 | 0.03 0.00 | -1.62 -1.64", "Ga3 | 2.25 -0.79 0.76 | -0.01 0.01 -0.02 | 0.01 0.00 | 1.66 1.67", "Ga4 | 0.50 -1.72 -2.01 | 0.01 0.00 0.02 | 0.00 0.00 | 1.69 1.69"]}, "curves_in_HSE06": {"columns": "x | Q in u½Å | the cell's energy in eV above its own minimum, of Pt_i(+1) | of Pt_i(0). Brackets mark a point that the curve leaves out, as one charge's electrons are changing their state there or before it, and a dash one that wasn't obtained.", "points": ["-2.74 | -6.62 | 2.583 | (5.372)", "-1.96 | -4.75 | 1.384 | 3.743", "-1.25 | -3.03 | 0.586 | 2.345", "-0.59 | -1.42 | 0.133 | 1.257", "0.00 | 0.00 | 0.000 | 0.539", "0.25 | 0.60 | 0.025 | 0.313", "0.50 | 1.21 | 0.103 | 0.144", "0.75 | 1.81 | 0.235 | 0.037", "1.00 | 2.42 | 0.425 | 0.000", "1.49 | 3.60 | 0.976 | 0.159", "1.93 | 4.68 | (1.693) | 0.629", "2.36 | 5.70 | – | 1.434", "2.77 | 6.69 | – | 2.643"]}, "host_crystal": {"primitive_cell_Å": ["3.1839 0.0000 0.0000", "-1.5920 2.7574 0.0000", "0.0000 0.0000 5.1846"], "supercell_matrix": [[3, -1, 1], [-2, -3, 2], [1, -2, -2]], "nearest_image_Å": 12.6, "means_over_directions_in_r²SCAN": {"optical_permittivity": 5.43, "static_permittivity": 9.95, "mean_longitudinal_optical_phonon_meV": 91}, "masses_of_one_band_and_valley_in_HSE06": {"electron": {"density_of_states": 0.2, "harmonic_mean": 0.2}, "hole": {"density_of_states": 1.4, "harmonic_mean": 0.51}}}, "run_times": ["HSE06 relaxation and search for lower electronic states in our DFT code, 3 runs (157 atoms): 20 to 43 s each on one H100.", "HSE06 in our DFT code: both charges' relaxations, the points of both curves, and the searches for lower electronic states (157 atoms): 171 s on one H100.", "HSE06 relaxation of the perfect supercell, and band edges in the primitive cell, in our DFT code (156 atoms): 19 s on one H200.", "HSE06 electron–phonon couplings with the band edges in our DFT code (157 atoms): 133 s on one H100.", "DD-r²SCAN in our DFT code: both charges' relaxations, the points of both curves, and the searches for lower electronic states (157 atoms): 269 s on one H100.", "DD-r²SCAN relaxation of the perfect supercell, and band edges in the primitive cell, in our DFT code (156 atoms): 23 s on one H200.", "HISS in our DFT code: both charges' relaxations, the points of both curves, and the searches for lower electronic states (157 atoms): 238 s on one H100.", "HISS relaxation of the perfect supercell, and band edges in the primitive cell, in our DFT code (156 atoms): 28 s on one H200.", "r²SCAN in our DFT code: both charges' relaxations, the points of both curves, and the searches for lower electronic states (157 atoms): 975 s on 32 vCPUs (AMD EPYC 9755).", "r²SCAN relaxation of the perfect supercell, and band edges in the primitive cell, in our DFT code (156 atoms): 24 s on 32 vCPUs (AMD EPYC)."]}